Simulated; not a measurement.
{"formula": "Nb2MoCo", "space_group": "P4/mmm", "property": "magnetic ground state among collinear orders", "method": {"name": "r²SCAN", "program": "dft", "known_error": "On metals of V to Ni other than oxides and halides in our tests, it told rightly whether a magnet has a net moment or is an antiferromagnet in 82 of 96, made strong magnets' net moments 14% too large on average, and gave moments to 13 of 22 that have no magnetic order. Its competing phases and elements may have used any of our builds. Put on one zero, their energies agreed within 0.13 meV per atom in nine of ten, but about one magnetic run in fifty ended in another state."}, "notes": ["The moments are spins alone, and a site's is that within a sphere whose radius is about 0.4 of its atom's shortest bond.", "The polarisation is averaged over about 0.1 eV.", "Moments that are too large can reverse the polarisation's sign, as they do in iron.", "r²SCAN puts the magnetic metals Cr, Fe and Co too low in energy beside many of their compounds, so one that has been made can seem unstable, most of all where that element is among its competing phases.", "In our tests r²SCAN made most magnetic metals' net moments too large, a few by over half. A weak moment can be several times too large, and even a large one may not be real."], "caution": "Some of these results are doubtful; see the notes after them.", "values": {"magnetic_order": "ferromagnetic", "kind_of_order_is_decided_in_this_method": true, "net_moment_μB_per_formula_unit": 1.38, "magnetisation_T": 0.26, "site_moments_μB": {"Mo": -0.07, "Co": 1.61}, "spin_polarisation_at_fermi_level_percent": 45, "list_of_orders": [{"order": "parallel spins", "energy_meV_per_magnetic_atom": 0}, {"order": "spins opposed in half of the Co–Co pairs at 3.18 Å and none at 4.44 Å", "energy_meV_per_magnetic_atom": 21}, {"order": "spins opposed in all of the Co–Co pairs at 3.18 Å and all at 4.44 Å", "energy_meV_per_magnetic_atom": 32}, {"order": "spins opposed in half of the Co–Co pairs at 3.18 Å and all at 4.44 Å", "energy_meV_per_magnetic_atom": 38}]}, "structure": {"cell": {"a": 4.443, "c": 3.182}, "sites": [["Nb", "2e", 0, 0.5, 0.5], ["Mo", "1a", 0, 0, 0], ["Co", "1c", 0.5, 0.5, 0]], "relaxed_in": "r²SCAN", "starting_structure": "a calculated one from the Alexandria database"}, "ground_state": {"method": "r²SCAN", "program": "dft", "energy_above_hull_meV_per_atom": 29}, "notes_on_the_results": {"notes": ["By their coarse meshes of k-points, the list's energies can be several meV off.", "This is the lowest state found from ten collinear starts. The list's distances and energies, per Co, are from rougher runs with fewer k-points, on the structure relaxed from parallel spins. With the two compared states relaxed and with the full k-points, the best other state of short period (spins opposed in all of the pairs at 3.18 Å and all at 4.44 Å) lies 34 meV per Co higher. An order that turns over less often, as with two layers up and two down, or unevenly, as with one spin in four, lies closer to parallel spins, at +21 meV per Co in the rougher runs, but isn't counted as the best other state. The list leaves out further states, from +52 up."]}}